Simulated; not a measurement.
{"formula": "NiZnSb", "space_group": "F-43m", "property": "electron–phonon coupling and superconductivity", "method": {"name": "Harmonic phonons and their coupling to the electrons by linear response in r²SCAN, without spin–orbit coupling, and then the isotropic Eliashberg equations, with an assumed μ* of 0.13, the conventional value (arXiv:cond-mat/9604124), which we take at the phonons' root mean square energy", "program": "dft", "known_error": "In our tests on 39 superconductors it gave 0.3 to 5.5 times the measured transition temperature, and typically 1.3 times, on 20 its λ was typically 1.5 times the value inferred from experiment, and a few metals that hardly superconduct, or don't, got transitions of up to 12 K."}, "notes": ["The mesh of phonons stands for a supercell 12 Å wide. The electrons' smearing of 0.4 eV, with which the phonons were calculated, can hide a weak charge-density wave. For the sums over the Fermi surface, the phonons and their coupling were interpolated onto a much denser mesh.", "A transition temperature of zero means that none was found down to 0.1 K."], "caution": "Some of these results are doubtful; see the notes after them.", "structure": {"cell": {"a": 5.882}, "sites": [["Ni", "4a", 0, 0, 0], ["Zn", "4c", 0.25, 0.25, 0.25], ["Sb", "4d", 0.75, 0.75, 0.75]], "relaxed_in": "r²SCAN", "starting_structure": "a calculated one from the Materials Project"}, "values": {"electron_phonon_coupling_lambda": 0.32, "lambda_by_the_element_that_moves": {"Ni": 0.08, "Zn": 0.12, "Sb": 0.12}, "three_lowest_branches_share_of_lambda_percent": 43, "most_strongly_coupled_share_of_the_zone_that_gives_half_of_lambda_percent": 35, "superconducting_temperature_K": 0.0, "superconducting_temperature_at_other_mu_star_K": {"0.10": 0.11, "0.16": 0}, "superconducting_temperature_anisotropic_K": 0.0, "sommerfeld_coefficient_with_phonon_enhancement_mJ_per_K2_per_mol_of_formula_units": 3.3, "states_of_both_spins_at_fermi_level_per_eV_per_atom": 0.36, "plasma_energy_eV": 6.8, "root_mean_square_fermi_speed_1e6_m_per_s": 0.91, "coupling_weighted_logarithmic_mean_phonon_energy_meV": 14, "coupling_weighted_root_mean_square_phonon_energy_meV": 17, "lambda_times_mean_square_phonon_energy_meV2": 92, "phonon_energy_below_which_half_of_lambda_lies_meV": 16, "highest_phonon_energy_meV": 28}, "ground_state": {"method": "r²SCAN", "program": "dft", "energy_above_hull_meV_per_atom": 0, "magnetic_order": "none"}, "notes_on_the_results": {"notes": ["With an eighth of the points on the mesh for the Fermi surface, λ comes out 3% lower. The full mesh's density of states is within 3% of the converged one. The phonons' own mesh wasn't refined. The phonons were calculated directly at none of the wavevectors that would double the primitive cell, so an instability there could be missed."]}, "run_times": {"this_property": ["r²SCAN single point (3 atoms, 6×6×6 k-mesh): 3 s on 4 vCPUs (AMD EPYC 9R45).", "r²SCAN relaxation, 2 runs (3 atoms, 4 steps): 5 s (9×9×9 k-mesh) and 15 s (16×16×16 k-mesh) on 4 vCPUs.", "r²SCAN DFPT electron–phonon coupling with its ground state, Boltzmann resistivity and Eliashberg equations (3 atoms, 9×9×9 k-mesh, 3×3×3 q-mesh, 24×24×24 fine k- and q-mesh): 4.3 min on 16 vCPUs (AMD EPYC).", "Together these used 71 vCPU-minutes."]}}